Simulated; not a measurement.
{"formula": "CaCd2F6", "space_group": "P4_2/mnm", "property": "spin–orbit splittings at the band edges", "method": {"name": "r²SCAN with spin–orbit coupling", "program": "dft", "known_error": "In our tests on 11 semiconductors with no atom heavier than tellurium, r²SCAN's split-off energies were typically 5% under the measured ones (in Carrier and Wei, arXiv:cond-mat/0403409), while its gaps are usually too narrow, and its spin splittings have had only one test against measurement (Sakano et al., arXiv:1205.3005)."}, "notes": ["The bands, and so the gap, were made self-consistent with spin–orbit coupling, with no atom moved.", "The crystal has an inversion, which with time reversal keeps every level twofold, so no band's spins are split.", "Coordinates of k are in the reciprocal axes of the conventional cell.", "The remaining notes are on the crystal's structure and ground state.", "The gap of a halide in r²SCAN is typically 25 to 35% too narrow, by our tests."], "values": {"r²SCAN_gap_without_the_coupling_eV": 4.58, "r²SCAN_gap_with_the_coupling_eV": 4.57, "valence_top_at": "near k = (0.25, 0.23, 0)", "conduction_bottom_at": "Γ", "valence_spin_splitting_meV": 0, "valence_spin_splitting_coefficient_α_eV_Å": 0, "conduction_spin_splitting_meV": 0, "conduction_spin_splitting_coefficient_α_eV_Å": 0}, "structure": {"cell": {"a": 5.125, "c": 10.593}, "sites": [["Ca", "2a", 0, 0, 0], ["Cd", "4e", 0, 0, 0.3332], ["F", "4f", 0.3086, 0.3086, 0], ["F", "8j", 0.3058, 0.3058, 0.3324]], "relaxed_in": "r²SCAN", "starting_structure": "a calculated one from the Alexandria database"}, "ground_state": {"method": "r²SCAN", "program": "dft", "energy_above_hull_meV_per_atom": 60, "magnetic_order": "none"}, "notes_on_the_results": {"notes": ["Without the coupling, neither edge is a threefold level that lies clear of the other bands, so no split-off energy is given."]}, "run_times": {"this_property": ["r²SCAN+SOC single point with band energies (18 atoms, 75 k-points, with a search for the band edges over many further k-points): 28 s on 16 vCPUs (Intel Xeon)."]}}